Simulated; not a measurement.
{"fragment": "HCN", "formula": "CHN", "face": "NiAl(110)", "about": "Part of a network of reactions for the thermal atomic layer deposition of NiAl on itself. The slab was cut from the crystal at rev-vdW-DF2's lattice (a = 2.881 Å), and is 6.2 Å thick, with its lowest 50% of atoms held and Al and Ni outermost. In rev-vdW-DF2 it had the lowest surface energy of 8 endings of 5 low-index faces that aren't polar, each in its smallest cell, at chemical potentials midway between those of the film's equilibria with its two neighbouring solids. In rev-vdW-DF2's tests of this slab with Cl, CO and an adatom, a finer k-mesh than the energies' moved an energy of adsorption by up to 0.02 eV (1.2%), a wider cell (where the site was the same) by 0.01 eV (1.1%), and more held layers by 0.04 eV (2.9%), where the percentages are of those energies' mean size.", "method": "Plane-wave PAW DFT. rev-vdW-DF2 made the structures and vibrations, from starts that learned potentials proposed, and r²SCAN+rVV10, optB88-vdW and RPBE are single points on those structures. optB88-vdW is close kin to rev-vdW-DF2, so their agreement shows little, and RPBE has no dispersion, so it binds large fragments too weakly. A star marks what is adsorbed. Each fragment is alone in its cell on a clean face, where a film that grows is crowded and rough. Energies are electronic, with no zero-point energy unless they say so. The slab is Al32Ni32, with its lowest 32 atoms held, in a cell of 0.94 nm² by 22.5 Å, with a dipole correction. Its k-mesh is 2×2 shifted for structures and 3×3 for energies, which are extrapolated from a Gaussian smearing of 0.2 eV. Each energy had a search for lower electronic states. rev-vdW-DF2's also tested for a magnet, and the other methods have spin only where it found one. Free molecules and solids were relaxed in rev-vdW-DF2 too, in cells and meshes of their own, and each method has one cutoff for them and the slab. Atoms count as bonded within 1.22 times the sum of their covalent radii plus 0.1 Å, and hollows of different stacking aren't told apart. Wavenumbers are with the slab held still, so by the reduced mass the stretch of a bond to one of its atoms is too low, by up to about half where that atom is much the lighter.", "search": "The learned potential PET-MAD relaxed 40 starts, which were made by docking it at random sites. It then tried 16 changes to the lowest. Another learned potential relaxed 96 more starts. DFT relaxed 2 of the proposed structures.", "known_errors": ["Against 9 binding energies of H, O and small molecules on Ru, Rh and Ir, derived from measurements, the mean absolute error was 0.33 eV (29% of the mean size) in rev-vdW-DF2, 0.49 (43%) in r²SCAN+rVV10, 0.33 (29%) in optB88-vdW and 0.29 (25%) in RPBE. In rev-vdW-DF2, all of them were too strong. RPBE's error is mostly that of NH₃ and two alkanes, which it binds too weakly or not at all. In rev-vdW-DF2, 7 differences between them of over 0.2 eV (0.61 on average) were 25% off, and 100% had the right sign. So rev-vdW-DF2 missed our pass mark (0.2 eV and 25%, with differences under 50% off and 85% right in sign). Trends between faces are barely tested. No measured case had a halogen, a precursor or a large ligand, or was on Mo or a compound.", "A random 75 early fragments were searched again, about three times as hard and from another seed. In rev-vdW-DF2 that found a state over 0.1 eV lower (3% of a mean formation energy) in 6 of them, by at most 0.8 eV. The larger ones among them had had about 50 to 65 starts on PET-MAD, where later ones have 112."], "adsorption_energy_eV": {"reaction": "HCN(g) → HCN*", "rev-vdW-DF2": -1.23, "r²SCAN+rVV10": -1.52, "optB88-vdW": -1.16, "RPBE": -0.42, "range": "1.10 eV, 102% of their mean size (0.36 eV without RPBE)", "signs": "agree"}, "formation_energy_eV": {"reaction": "CH4(g) + NH3(g) → HCN* + 3 H2(g)", "rev-vdW-DF2": 1.98, "r²SCAN+rVV10": 2.06, "optB88-vdW": 1.93, "RPBE": 2.78, "range": "0.85 eV, 39% of their mean size (0.13 eV without RPBE)", "signs": "agree"}, "desorption": {"about": "Whole, by detailed balance with an ideal gas, assuming that every collision sticks with no barrier, on 15 sites a nm². It may react sooner. The adsorbate's atoms vibrate harmonically on a rigid slab, with imaginary modes and those under 50 cm⁻¹ raised to that, which understates the entropy of what is loosely bound.", "°C": [200, 300, 400], "rev-vdW-DF2_zero_point_change_on_adsorbing_eV": 0.05, "free_energy_of_adsorption_at_10_Pa_eV": {"rev-vdW-DF2": [0.0, 0.26, 0.51], "r²SCAN+rVV10": [-0.29, -0.04, 0.21], "optB88-vdW": [0.07, 0.32, 0.57], "RPBE": [0.81, 1.07, 1.32]}, "log10_rate_constant_per_s": {"rev-vdW-DF2": [4.2, 6.4, 7.9], "r²SCAN+rVV10": [1.1, 3.8, 5.7], "optB88-vdW": [4.9, 7.0, 8.4], "RPBE": [12.9, 13.5, 14.0], "range": [11.8, 9.7, 8.3], "range_without_RPBE": [3.8, 3.2, 2.7]}}, "in_rev-vdW-DF2": {"bonded": "C to 1 Al and 2 Ni; N to 1 Al and 2 Ni", "bonds_to_the_slab_Å": {"C1–Al(s)": [2.08], "C1–Ni(s)": [2.14, 2.14], "N3–Al(s)": [1.83], "N3–Ni(s)": [2.01, 2.01]}, "own_bonds_Å": {"C1–H2": 1.1, "C1–N3": 1.33}, "bader_charge_e": -1.54, "bader_charges_e": {"C1": -0.14, "H2": 0.07, "N3": -1.48}, "work_function_eV": {"clean": 4.89, "with_it": 4.65}, "d_band_centre_of_the_bonded_atoms_when_clean_eV": -1.53, "largest_move_of_a_slab_atom_Å": 0.2, "wavenumbers_cm-1": "210 268 323 414 429 743 1113 1320 2913", "poses_and_their_eV_above_it_on_the_structures_mesh": [["C to 1 Al and 2 Ni; N to 1 Al and 2 Ni", 0.0], ["C to 1 Al and 1 Ni; N to 1 Al and 2 Ni", 0.02]], "structure_Å": "C1 0.00 0.00 1.35; H2 -0.23 0.16 2.42; N3 1.05 -0.74 1.03; Al(s) -1.29 0.91 -0.01; Ni(s) 1.33 0.94 -0.04; Ni(s) -0.44 -1.56 -0.04; Al(s) 2.30 -1.62 0.01"}, "run_times": ["a search for a fragment's poses with the learned potential PET-MAD (67 atoms): 108 s on 16 vCPUs (AMD EPYC).", "relaxations with a learned potential, and not DFT (67 atoms): 9 s on one shared H100.", "rev-vdW-DF2 relaxation of a slab, 3 runs (64 to 67 atoms): 23 to 35 s each on 16 vCPUs (AMD EPYC).", "rev-vdW-DF2 single point on a slab, with a search for lower electronic states, 4 runs (64 to 67 atoms): 11 to 199 s each on 16 vCPUs (AMD EPYC).", "r²SCAN+rVV10 single point on a slab, with a search for lower electronic states, 2 runs (64 to 67 atoms): 71 to 76 s each on 16 vCPUs (AMD EPYC).", "optB88-vdW single point on a slab, with a search for lower electronic states, 2 runs (64 to 67 atoms): 18 to 24 s each on 16 vCPUs (AMD EPYC).", "RPBE single point on a slab, with a search for lower electronic states, 2 runs (64 to 67 atoms): 17 to 26 s each on 16 vCPUs (AMD EPYC).", "rev-vdW-DF2 force constants of an adsorbate by finite differences in the DFT code (67 atoms): 176 s on 16 vCPUs (AMD EPYC)."]}